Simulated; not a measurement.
{"formula": "YFe5", "space_group": "P6/mmm", "property": "electric field gradients and quadrupole couplings", "method": {"name": "r²SCAN", "program": "dft", "known_error": "In our tests on 74 crystals, none a known magnet or with a U, 83 quadrupole couplings lay typically 10% from the measured ones, but small ones can be far off, and in four salts with nearly degenerate d orbitals Fe's Mössbauer splittings were mostly 1.6 to 3 times too large."}, "notes": ["The gradients are for atoms at rest. Vzz is the tensor's principal value of largest size. A site's number counts its element's sites in the structure's order.", "The gradients are those of the magnetic state, whose order, uneven filling of the orbitals or slight distortion can give a site a gradient or an asymmetry that the structure's symmetry forbids. Where it makes a site's atoms differ, the largest is given.", "The remaining notes are on the crystal's structure and ground state.", "r²SCAN puts the magnetic metals Cr, Fe and Co too low in energy beside many of their compounds, so one that has been made can seem unstable, most of all where that element is among its competing phases.", "r²SCAN can give a metal moments that are too large, or that the real one lacks, and can choose the wrong order."], "caution": "Some of these results are doubtful; see the notes after them.", "structure": {"cell": {"a": 5.145, "c": 3.923}, "sites": [["Y", "1a", 0, 0, 0], ["Fe", "2c", "1/3", "2/3", 0], ["Fe", "3g", 0.5, 0, 0.5]], "relaxed_in": "r²SCAN", "starting_structure": "a calculated one from the Materials Project"}, "values": {"sites": {"Y": {"Vzz_1e21_V_per_m2": 7.62, "asymmetry": 0.0}, "Fe1": {"Vzz_1e21_V_per_m2": -6.32, "asymmetry": 0.0, "Vzz_axis": "along c"}, "Fe2": {"Vzz_1e21_V_per_m2": -7.03, "asymmetry": 0.81, "Vzz_axis": "at right angles to c"}}}, "ground_state": {"method": "r²SCAN", "program": "dft", "energy_above_hull_meV_per_atom": 21, "magnetic_order": "ferromagnetic"}, "notes_on_the_results": {"notes": ["By Löwdin's projections, Fe1's d orbitals hold 6.80 electrons, and dxy + dx²−y² − (dxz + dyz)/2 − dz² is −0.13, with z along the axis of Vzz; Fe2's d orbitals hold 6.74 electrons, and dxy + dx²−y² − (dxz + dyz)/2 − dz² is −0.08, with z along the axis of Vzz. These counts move charge from anions to cations, so they compare only between sites with like neighbours, and to about 0.03 electron. A positive imbalance makes Vzz more positive, but uneven p orbitals, which aren't counted, often outweigh it.", "At Y, a coarser mesh of k-points may change the gradient by up to a quarter, or by 0.04 × 10²¹ V/m² where it is small.", "Where the asymmetry is near 1, Vzz's sign and axis say little."]}, "run_times": {"this_property": ["r²SCAN single point with electric field gradients (6 atoms, 5,376 k-points, spin-polarised): 26 s on 16 vCPUs (AMD EPYC).", "r²SCAN single point with electric field gradients (6 atoms, 2,352 k-points, spin-polarised): 49 s on 4 vCPUs (AMD EPYC).", "r²SCAN single point (6 atoms, 1,300 k-points, spin-polarised): 31 s on 4 vCPUs (AMD EPYC).", "Together these used 12 vCPU-minutes."]}}